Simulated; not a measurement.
{"formula": "MgNiN", "space_group": "P4/mmm", "property": "band gap", "method": {"name": "HSE06, without phonons or spin–orbit coupling", "program": "dft", "known_error": "In our tests HSE06 left no gap in two magnets that are measured to have one of about 1 eV or more."}, "notes": ["The calculation keeps the crystal's symmetry, so it could miss a gap that needs orbitals or charges to order, or atoms to pair.", "The remaining notes are on the crystal's structure and ground state.", "r²SCAN can give a metal moments that are too large, or that the real one lacks, and can choose the wrong order."], "caution": "Some of these results are doubtful; see the notes after them.", "structure": {"cell": {"a": 3.114, "c": 3.557}, "sites": [["Mg", "1a", 0, 0, 0], ["Ni", "1d", 0.5, 0.5, 0.5], ["N", "1c", 0.5, 0.5, 0]], "relaxed_in": "r²SCAN", "starting_structure": "a calculated one from the Alexandria database"}, "values": {"band_gap_eV": 0.0, "sizes_of_the_largest_moments_within_atomic_spheres_μB": {"Ni": 0.8, "N": 0.15}}, "ground_state": {"method": "r²SCAN", "program": "dft", "energy_above_hull_meV_per_atom": 69, "band_gap_eV": 0.0, "magnetic_order": "antiferromagnetic"}, "notes_on_the_results": {"notes": ["HSE06's state is the lower of two that were found with the d or f orbitals filled differently, by 64 meV per atom.", "The remaining notes are on the crystal's structure and ground state.", "In its magnetic order, a distortion shifts atoms by up to 0.01 Å, which is averaged out in the structure that is given.", "Without a U, r²SCAN may turn an insulating nitride with moments into a metal: in our tests HSE06 opened a gap of over 0.3 eV in 12 of 40 such metals."]}, "run_times": {"this_property": ["HSE06 single point with band energies, 2 runs (12 atoms, 147 k-points, bands at 11 k-points, spin-polarised): 74 to 81 s each on 16 vCPUs (Intel Xeon).", "PBEsol+U single point, 3 runs (12 atoms, 25 k-points, spin-polarised): 7 to 22 s each on 4 vCPUs (Intel Xeon), summing to 47 s.", "PBEsol+U search for the lowest filling of the orbitals (12 atoms, 25 k-points, spin-polarised, light settings): 2.6 min on 4 vCPUs (Intel Xeon).", "PBEsol+U single point (12 atoms, 25 k-points, spin-polarised): 10 s on 4 vCPUs (Intel Xeon).", "Together these used 56 vCPU-minutes."]}}